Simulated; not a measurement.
{"material": "amorphous SiO₂/largely crystalline HfO₂ with an oxide layer of 75% Nb and 25% Ac", "family": "dipole layers between amorphous silica and largely crystalline hafnia", "design": {"dopant": "Ac", "codopant": "Nb", "share": 75}, "added_cations_1e14_per_cm2": {"Ac": 1.81, "Nb": 5.44}, "method": "Learned potentials made this structure. NEP89 quenched the two films, and PET-MAD relaxed them, and then, with every mass set to 25 u, melted the middle of the stack at 5000 K, held it at 3200 K for 4.5 ps, cooled it to 1400 K in 9 ps and then to 100 K, and relaxed it. r²SCAN at 500 eV (PAW, Γ point, dipole correction) then relaxed it for up to 12 steps, towards 0.12 eV/Å. Atoms tagged 0 stayed where the potentials put them, and those tagged 2 moved as one body. The undoped stacks' and crystalline oxides' values were calculated beforehand in the DFT code, with the same PAW files. A threshold shift is the vacuum step of a blank, which is the same stack with a layer of HfO₂, less this stack's.", "check_against_measurements": "This method missed its check: for six elements, differences between mean shifts were 0.32 V off, where 0.25 was allowed and predicting no change gives 0.44. That supports a large change's direction, and not its size. The other quantities are unchecked. No measured shift was compared for Ac. No measured shift was compared for Nb.", "limits": "There is no silicon channel, gate metal or fixed charge, and the layer was put at the interface by hand. The potentials have no explicit long-range electrostatics. PET-MAD's energies favour large dipoles more than r²SCAN's do, so it probably exaggerates differences between layers. The slab's free faces can set its gap. The melt's height is fixed by an assumed volume for each oxide, which the added thickness mostly repeats.", "note": "This is one small glass. Its step scatters from glass to glass by 0.6 to 1.2 V, depending on the layer, so only the mean of many is a prediction. A state's shares are as the DFT code divides it among the atoms, and another division would give other shares.", "zero_of_the_shifts": "The blank only adds HfO₂ to HfO₂, which should shift nothing, yet its vacuum step lies 0.26 ± 0.05 V from that of the stack with no layer, for an unknown cause. So the zero of these shifts is unsure by about that much, and those from the blank were mostly more negative than the measured ones. This layer's mean shift is negative from the blank and positive from the stack with no layer, so the calculation doesn't show which way it moves a threshold.", "threshold_shift_of_all_cells_V": {"mean": -0.181, "standard_error": 0.074, "cells": 128, "mean_from_the_stack_with_no_layer": 0.084}, "r2SCAN": {"vacuum_step_hafnia_less_silica_eV": -0.835, "slab_gap_eV": 3.636, "highest_filled_state_shares": {"O": 0.96, "Si": 0.0, "Hf": 0.02, "Nb": 0.01, "Ac": 0.0}, "lowest_empty_state_shares": {"O": 0.33, "Si": 0.0, "Hf": 0.08, "Nb": 0.59, "Ac": 0.0}, "threshold_shift_V": -0.685, "largest_force_left_eV_per_angstrom": 0.15, "dopants": {"Ac": {"effective_coordination_number": 4.34, "oxygen_bond_angstrom": 2.443, "share_of_its_oxygens_on_Si": 0.22, "share_of_its_oxygens_on_Hf": 0.22}, "Nb": {"effective_coordination_number": 4.68, "oxygen_bond_angstrom": 1.915, "share_of_its_oxygens_on_Si": 0.04, "share_of_its_oxygens_on_Hf": 0.65}}, "Si_O_Si_bridges": 47, "oxygens_on_one_Si": 2, "O_O_bonds": 0}, "structure_from_the_learned_potentials": {"cell_angstrom": [10.5, 10.5, 30.0], "elements": "O Si O Si O O O Si O O Si Si O O Si Si O Si O Si O O O O O O Si O O Si Si O Si O O O O O O O O O Si O Si Si Si Si O O O O O O O O Si Si O O O O Si Si O O Si O O O O Si O O Hf O Hf O O O O O O O Hf Hf O Hf O O O O O O O O O O O Hf O Hf O O O Hf Hf O Hf O Hf O O O O Hf O O O O O Hf Hf Hf O Hf O Hf O O O O O Hf Hf O Hf Hf Hf O Hf O Hf O O O O O O O O Nb Nb Nb O O Nb Nb Nb O O O O O Ac O Ac O O O", "tags": "10011010111001110001011000111001110010000001100101111000100010110011111012112111111111122212211122222221211122212221212122211111222121122221112211111111111111111111111111", "positions_angstrom": [[5.741, 1.322, 12.145], [8.084, 5.656, 6.638], [2.458, 1.23, 7.835], [0.51, 1.372, 12.183], [3.972, 5.721, 9.845], [4.621, 7.228, 5.543], [2.607, 3.252, 9.848], [8.967, 0.831, 7.223], [3.961, 7.091, 12.419], [5.624, 7.94, 10.366], [3.46, 4.39, 10.665], [7.81, 8.662, 6.84], [7.625, 8.585, 8.473], [8.318, 6.743, 10.607], [2.378, 6.608, 12.145], [6.482, 9.072, 9.533], [8.011, 5.58, 8.267], [2.859, 3.557, 5.806], [8.404, 7.239, 6.312], [8.218, 6.679, 12.23], [5.014, 1.647, 7.281], [8.824, 5.214, 12.652], [9.928, 2.65, 12.126], [6.356, 9.006, 6.208], [0.539, 3.223, 8.003], [4.599, 8.04, 8.007], [5.979, 2.654, 11.232], [9.339, 4.382, 10.227], [6.588, 6.797, 12.564], [5.016, 5.669, 5.958], [3.93, 6.607, 8.433], [7.075, 9.991, 10.722], [1.239, 7.395, 9.271], [2.56, 4.994, 11.889], [9.648, 1.973, 6.274], [4.716, 5.544, 7.535], [0.817, 0.85, 10.632], [10.43, 6.488, 8.991], [6.643, 5.344, 5.873], [5.637, 10.237, 8.797], [2.336, 6.854, 8.191], [2.965, 3.714, 7.417], [6.07, 1.26, 8.428], [7.374, 3.314, 11.692], [5.376, 7.749, 11.98], [10.417, 3.417, 6.484], [4.815, 8.59, 6.478], [9.195, 9.564, 12.381], [9.85, 0.458, 8.517], [9.548, 9.478, 10.783], [9.0, 7.985, 12.812], [1.802, 1.732, 13.034], [1.798, 7.255, 10.782], [3.967, 4.629, 5.21], [7.546, 1.38, 7.781], [0.984, 8.976, 9.082], [6.493, 10.39, 12.179], [3.644, 0.997, 6.692], [3.87, 9.921, 6.262], [9.304, 4.615, 6.254], [4.75, 3.709, 11.454], [1.226, 3.705, 5.502], [9.042, 5.806, 9.495], [8.922, 3.847, 11.706], [8.76, 9.914, 6.435], [3.258, 1.998, 5.446], [0.076, 10.187, 9.738], [5.428, 9.245, 12.641], [5.98, 2.266, 9.675], [7.248, 5.684, 15.217], [10.337, 0.061, 12.943], [2.073, 2.758, 8.369], [8.038, 4.294, 17.491], [3.226, 9.095, 22.968], [6.384, 2.116, 16.78], [8.408, 5.293, 20.818], [1.474, 7.981, 23.253], [1.568, 7.826, 21.059], [1.439, 10.413, 20.792], [8.346, 10.393, 20.379], [1.628, 8.174, 17.11], [6.565, 8.326, 19.26], [5.08, 2.49, 21.125], [6.291, 4.954, 19.66], [3.187, 0.953, 20.577], [3.15, 6.533, 20.755], [3.074, 10.217, 18.866], [10.224, 0.068, 24.356], [8.473, 4.166, 24.782], [4.972, 4.165, 24.789], [4.382, 8.528, 16.812], [8.476, 1.36, 24.731], [1.476, 9.42, 24.78], [4.971, 7.378, 21.204], [2.162, 5.402, 17.98], [1.497, 5.292, 20.974], [10.223, 9.095, 22.967], [8.472, 9.417, 24.782], [4.973, 6.608, 24.732], [3.225, 5.315, 24.358], [10.221, 1.318, 22.771], [3.226, 0.064, 24.359], [1.471, 6.609, 24.725], [5.612, 0.435, 17.414], [1.47, 1.361, 24.728], [10.17, 1.004, 20.581], [10.209, 6.24, 20.659], [10.356, 7.595, 19.183], [6.724, 0.066, 24.358], [3.226, 3.846, 22.967], [8.472, 2.73, 23.256], [8.479, 2.441, 21.144], [6.72, 3.846, 22.969], [3.226, 1.318, 22.776], [4.974, 9.416, 24.785], [1.732, 3.862, 19.487], [6.718, 6.569, 22.776], [3.288, 2.419, 19.262], [6.721, 9.097, 22.966], [1.317, 2.453, 20.987], [10.223, 6.568, 22.772], [8.472, 7.981, 23.256], [6.722, 5.314, 24.36], [1.494, 8.913, 19.211], [10.277, 4.61, 19.326], [8.634, 8.711, 18.922], [8.515, 7.77, 21.05], [4.966, 9.45, 18.504], [1.476, 4.167, 24.782], [3.225, 6.569, 22.774], [4.977, 1.359, 24.734], [5.562, 2.553, 15.071], [8.475, 6.606, 24.726], [8.409, 3.803, 19.41], [6.803, 6.71, 20.618], [10.225, 3.844, 22.967], [4.974, 7.978, 23.257], [1.475, 2.73, 23.254], [10.225, 5.315, 24.355], [2.411, 6.279, 15.565], [6.78, 1.085, 20.727], [5.022, 3.42, 17.558], [4.973, 2.728, 23.259], [6.722, 1.32, 22.774], [6.778, 2.335, 19.101], [9.624, 2.058, 18.892], [4.736, 5.857, 16.673], [0.511, 0.791, 16.172], [9.806, 7.404, 15.541], [1.397, 6.95, 13.347], [1.295, 3.03, 17.604], [5.027, 3.539, 19.384], [3.393, 6.978, 17.148], [1.076, 7.752, 15.175], [3.69, 4.786, 19.946], [1.721, 9.352, 14.639], [9.583, 0.873, 17.265], [8.586, 5.816, 16.414], [1.523, 4.407, 16.418], [2.703, 3.57, 15.236], [10.294, 4.83, 15.887], [7.865, 10.318, 13.008], [8.231, 6.997, 17.809], [5.087, 10.499, 20.402], [4.987, 4.739, 14.636], [8.323, 1.872, 16.355], [2.588, 1.038, 15.065], [8.451, 9.861, 17.308], [3.372, 7.643, 19.058], [10.4, 10.156, 18.871]]}, "structure_after_r2SCAN": {"cell_angstrom": [10.5, 10.5, 30.0], "elements": "O Si O Si O O O Si O O Si Si O O Si Si O Si O Si O O O O O O Si O O Si Si O Si O O O O O O O O O Si O Si Si Si Si O O O O O O O O Si Si O O O O Si Si O O Si O O O O Si O O Hf O Hf O O O O O O O Hf Hf O Hf O O O O O O O O O O O Hf O Hf O O O Hf Hf O Hf O Hf O O O O Hf O O O O O Hf Hf Hf O Hf O Hf O O O O O Hf Hf O Hf Hf Hf O Hf O Hf O O O O O O O O Nb Nb Nb O O Nb Nb Nb O O O O O Ac O Ac O O O", "tags": "10011010111001110001011000111001110010000001100101111000100010110011111012112111111111122212211122222221211122212221212122211111222121122221112211111111111111111111111111", "positions_angstrom": [[5.797, 1.329, 12.185], [8.084, 5.656, 6.638], [2.458, 1.23, 7.835], [0.619, 1.416, 12.123], [4.001, 5.71, 9.827], [4.621, 7.228, 5.543], [2.616, 3.251, 9.836], [8.967, 0.831, 7.223], [4.09, 7.114, 12.276], [5.759, 7.964, 10.377], [3.474, 4.385, 10.658], [7.81, 8.662, 6.84], [7.625, 8.585, 8.473], [8.394, 6.758, 10.629], [2.513, 6.631, 12.101], [6.537, 9.124, 9.542], [8.011, 5.58, 8.267], [2.859, 3.557, 5.806], [8.404, 7.239, 6.312], [8.365, 6.711, 12.254], [5.014, 1.647, 7.281], [8.863, 5.188, 12.642], [9.954, 2.624, 12.086], [6.356, 9.006, 6.208], [0.539, 3.223, 8.003], [4.599, 8.04, 8.007], [6.004, 2.662, 11.226], [9.354, 4.374, 10.203], [6.728, 6.842, 12.609], [5.016, 5.669, 5.958], [3.93, 6.607, 8.433], [7.145, 10.094, 10.686], [1.245, 7.396, 9.277], [2.568, 5.018, 11.84], [9.648, 1.973, 6.274], [4.716, 5.544, 7.535], [0.869, 0.874, 10.566], [10.43, 6.488, 8.991], [6.643, 5.344, 5.873], [5.637, 10.237, 8.797], [2.336, 6.854, 8.191], [2.965, 3.714, 7.417], [6.07, 1.26, 8.428], [7.397, 3.336, 11.658], [5.504, 7.776, 11.98], [10.417, 3.417, 6.484], [4.815, 8.59, 6.478], [9.357, 9.588, 12.407], [9.85, 0.458, 8.517], [9.601, 9.502, 10.795], [9.166, 8.004, 12.823], [1.967, 1.888, 12.792], [1.826, 7.276, 10.776], [3.967, 4.629, 5.21], [7.546, 1.38, 7.781], [0.984, 8.976, 9.082], [6.634, 10.422, 12.18], [3.644, 0.997, 6.692], [3.87, 9.921, 6.262], [9.304, 4.615, 6.254], [4.76, 3.679, 11.426], [1.226, 3.705, 5.502], [9.053, 5.806, 9.494], [8.961, 3.826, 11.68], [8.76, 9.914, 6.435], [3.258, 1.998, 5.446], [0.104, 10.2, 9.724], [5.587, 9.267, 12.653], [5.994, 2.248, 9.681], [8.362, 6.226, 15.139], [10.521, 0.086, 12.923], [2.073, 2.758, 8.369], [9.283, 4.596, 17.17], [4.5, 9.441, 22.573], [7.711, 2.305, 16.414], [9.671, 5.645, 20.523], [2.748, 8.327, 22.858], [2.841, 8.168, 20.693], [2.684, 10.777, 20.486], [9.616, 10.748, 20.094], [2.754, 8.595, 16.816], [7.793, 8.852, 18.95], [6.327, 2.866, 20.709], [7.566, 5.217, 19.342], [4.402, 1.357, 20.189], [4.435, 6.874, 20.353], [4.274, 10.616, 18.534], [11.498, 0.414, 23.961], [9.747, 4.512, 24.387], [6.246, 4.511, 24.394], [5.537, 8.948, 16.418], [9.75, 1.706, 24.336], [2.75, 9.766, 24.385], [6.26, 7.686, 20.778], [3.318, 5.773, 17.566], [2.777, 5.647, 20.552], [11.497, 9.441, 22.572], [9.747, 9.763, 24.387], [6.248, 6.954, 24.337], [4.499, 5.661, 23.963], [11.495, 1.664, 22.376], [4.5, 0.41, 23.964], [2.745, 6.955, 24.33], [6.853, 0.728, 17.132], [2.744, 1.707, 24.334], [11.423, 1.371, 20.234], [11.458, 6.595, 20.275], [11.601, 7.976, 18.817], [7.998, 0.412, 23.963], [4.5, 4.192, 22.572], [9.746, 3.076, 22.861], [9.724, 2.788, 20.774], [7.994, 4.192, 22.574], [4.5, 1.664, 22.381], [6.248, 9.762, 24.39], [2.971, 4.242, 19.051], [7.993, 6.915, 22.381], [4.547, 2.803, 18.805], [7.996, 9.443, 22.571], [2.619, 2.814, 20.581], [11.498, 6.914, 22.377], [9.747, 8.327, 22.861], [7.996, 5.66, 23.965], [2.722, 9.298, 18.908], [11.502, 4.971, 18.979], [9.872, 9.126, 18.649], [9.784, 8.136, 20.685], [6.138, 9.789, 18.183], [2.751, 4.513, 24.387], [4.499, 6.915, 22.38], [6.251, 1.705, 24.339], [6.855, 2.656, 14.73], [9.749, 6.952, 24.331], [9.638, 4.161, 19.112], [8.108, 7.064, 20.125], [11.499, 4.19, 22.572], [6.248, 8.324, 22.862], [2.75, 3.076, 22.86], [11.499, 5.661, 23.96], [3.52, 6.732, 15.195], [8.001, 1.398, 20.344], [6.433, 3.77, 17.079], [6.247, 3.074, 22.864], [7.996, 1.666, 22.379], [8.038, 2.633, 18.724], [10.876, 2.432, 18.56], [5.871, 6.25, 16.533], [1.807, 1.007, 15.94], [10.699, 7.97, 15.705], [1.663, 7.036, 13.37], [2.4, 3.44, 17.186], [6.284, 3.863, 18.939], [4.531, 7.429, 16.745], [1.952, 8.091, 15.048], [4.966, 5.169, 19.44], [2.561, 9.54, 14.185], [10.843, 1.266, 16.954], [9.685, 6.264, 16.334], [2.641, 4.827, 16.015], [3.793, 3.917, 14.822], [11.424, 5.445, 15.64], [8.012, 10.349, 12.99], [9.275, 7.154, 18.018], [6.28, 10.869, 20.076], [6.197, 4.9, 14.64], [9.667, 2.238, 15.913], [3.524, 1.319, 14.398], [9.608, 10.332, 17.079], [4.573, 8.039, 18.68], [11.631, 10.532, 18.565]]}, "run_times": ["melt and quench of 2 cells with the learned potential PET-MAD, 64 runs (170 atoms): 3,037 to 6,193 s each on 4 vCPUs (AMD EPYC, Intel Xeon).", "r²SCAN relaxation, 128 runs (170 atoms): 350 to 2,711 s each on 16 vCPUs (AMD EPYC, Intel Xeon).", "HSE06 single point, 4 runs (170 atoms): 1,071 to 3,193 s each on 16 vCPUs (AMD EPYC, Intel Xeon)."]}